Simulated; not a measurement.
{"formula": "Ca2B2O5", "space_group": "P2_12_12_1", "property": "electronic permittivity and Born charges", "method": {"name": "HSE06 perturbation theory, with the ions held, on the structure from r²SCAN", "program": "dft", "known_error": "In our tests of HSE06 on 19 crystals without moments, the electronic permittivity was typically 2% from the measured one, and at worst 35% too low."}, "notes": ["The indices and the reflectance, at normal incidence, hold well below the gap and above the vibrations, and the polarisability is by Clausius and Mossotti's relation. A single permittivity is a mean over directions, and the single index and the reflectance follow from the mean electronic permittivity. The principal indices are listed lowest first, and the birefringence is their spread.", "Tensors have x along a and y in the plane of a and b, and a Born tensor is that of the atom at its site's listed position, with a row for each direction of the field. An element's sites are numbered in the structure's order.", "The structure's stability wasn't tested in HSE06.", "The remaining notes are on the crystal's structure and ground state.", "The gap in r²SCAN is typically 20 to 30% too narrow, by our tests."], "values": {"electronic_permittivity": 2.67, "refractive_index": 1.63, "principal_refractive_indices": [1.592, 1.648, 1.659], "birefringence": 0.067, "reflectance_below_the_gap": 0.058, "electronic_polarisability_Å3_per_formula_unit": 9.21, "electronic_permittivity_tensor": [[2.53, 0, 0], [0, 2.72, 0], [0, 0, 2.75]], "born_charges_e": [{"site": "Ca1", "mean": 2.4, "tensor": [[2.43, -0.02, -0.02], [-0.04, 2.37, 0.01], [0, -0.12, 2.39]]}, {"site": "Ca2", "mean": 2.35, "tensor": [[2.35, 0.05, 0.07], [0.04, 2.31, -0.15], [0, -0.09, 2.39]]}, {"site": "B1", "mean": 2.09, "tensor": [[0.95, -0.69, -0.08], [-0.68, 2.52, 0.03], [-0.22, 0.24, 2.8]]}, {"site": "B2", "mean": 2.03, "tensor": [[1.17, 0.63, -0.51], [0.71, 2.5, 0.13], [-0.45, 0.44, 2.43]]}, {"site": "O1", "mean": -1.69, "tensor": [[-1.14, -0.58, 0.48], [-0.61, -2.27, 0.55], [0.51, 0.49, -1.65]]}, {"site": "O2", "mean": -1.81, "tensor": [[-1.5, -0.37, 0.03], [-0.38, -2.41, 0.09], [0, 0.2, -1.54]]}, {"site": "O3", "mean": -1.8, "tensor": [[-1.45, 0.1, 0.15], [0.11, -1.4, -0.18], [0.18, -0.24, -2.56]]}, {"site": "O4", "mean": -1.79, "tensor": [[-1.45, 0.19, -0.15], [0.16, -1.85, 0.39], [-0.11, 0.35, -2.08]]}, {"site": "O5", "mean": -1.77, "tensor": [[-1.36, 0.02, 0.08], [-0.01, -1.76, -0.31], [0.1, -0.32, -2.18]]}]}, "structure": {"cell": {"a": 3.545, "b": 6.342, "c": 19.217}, "sites": [["Ca", "4a", 0.2045, 0.1988, 0.2893], ["Ca", "4a", 0.2027, 0.058, 0.5619], ["B", "4a", 0.1439, 0.4984, 0.5825], ["B", "4a", 0.1845, 0.2841, 0.8437], ["O", "4a", 0.0019, 0.2019, 0.9039], ["O", "4a", 0.1879, 0.5154, 0.3523], ["O", "4a", 0.2007, 0.4422, 0.5153], ["O", "4a", 0.2072, 0.3596, 0.635], ["O", "4a", 0.2094, 0.1745, 0.7832]], "relaxed_in": "r²SCAN", "starting_structure": "a measured one from the Crystallography Open Database"}, "ground_state": {"method": "r²SCAN", "program": "dft", "energy_above_hull_meV_per_atom": 0, "magnetic_order": "none"}, "run_times": {"this_property": ["HSE06 single point (36 atoms, 8 k-points): 40 s on 16 vCPUs (AMD EPYC).", "HSE06 DFPT permittivity and Born charges with their ground state (36 atoms, 8 k-points): 10 min on 16 vCPUs (AMD EPYC).", "Together these used 2.9 vCPU-hours."]}}